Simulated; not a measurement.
{"formula": "GaAl8", "space_group": "I4/mmm", "property": "electric field gradients and quadrupole couplings", "method": {"name": "r²SCAN", "program": "dft", "known_error": "In our tests on 74 crystals, 83 quadrupole couplings of various elements lay typically 10% from the measured ones, and within 25% four times in five, though small ones can be far off."}, "notes": ["The gradients are for atoms at rest. Vzz is the tensor's principal value of largest size. A coupling is the size of eQVzz/h, for the isotope's tabulated quadrupole moment Q (Stone, IAEA, INDC(NDS)-0833, 2021). A site's number counts its element's sites in the structure's order."], "caution": "Some of these results are doubtful; see the notes after them.", "structure": {"cell": {"a": 8.53, "c": 3.961}, "sites": [["Ga", "2a", 0, 0, 0], ["Al", "8h", 0.3322, 0.3322, 0], ["Al", "8i", 0.3346, 0, 0]], "relaxed_in": "r²SCAN", "starting_structure": "a calculated one from the Alexandria database"}, "values": {"sites": {"Ga": {"Vzz_1e21_V_per_m2": -0.6, "asymmetry": 0.0, "isotope": "69Ga", "quadrupole_coupling_size_MHz": 2.47, "highest_NQR_line_MHz": 1.24}, "Al1": {"Vzz_1e21_V_per_m2": -0.28, "asymmetry": 0.32, "Vzz_axis": "at right angles to c", "isotope": "27Al", "quadrupole_coupling_size_MHz": 0.991, "highest_NQR_line_MHz": 0.292}, "Al2": {"Vzz_1e21_V_per_m2": 0.31, "asymmetry": 0.64, "Vzz_axis": "at right angles to c (along its bonds to Al and Ga)", "isotope": "27Al", "quadrupole_coupling_size_MHz": 1.12, "highest_NQR_line_MHz": 0.314}}}, "ground_state": {"method": "r²SCAN", "program": "dft", "energy_above_hull_meV_per_atom": 26, "magnetic_order": "none"}, "notes_on_the_results": {"notes": ["At Al1, a coarser mesh of k-points changes the gradient by 6%.", "At Al2, a coarser mesh of k-points changes the gradient by 6%.", "By Löwdin's projections, Al1's p orbital along the axis of Vzz holds 0.69 electrons, and the two across it 0.67 each on average; Al2's p orbital along the axis of Vzz holds 0.66 electrons, and the two across it 0.68 each on average. These counts move charge from anions to cations, so they compare only between sites with like neighbours, and to about 0.03 electron. In our tests an imbalance of under 0.2 electron followed the gradient poorly.", "At Ga, a coarser mesh of k-points may change the gradient by up to a quarter, or by 0.04 × 10²¹ V/m² where it is small."]}, "run_times": {"this_property": ["r²SCAN single point with electric field gradients (9 atoms, 3,000 k-points): 7 s on 16 vCPUs (AMD EPYC).", "r²SCAN single point with electric field gradients (9 atoms, 1,296 k-points): 10 s on 4 vCPUs (AMD EPYC).", "r²SCAN single point (9 atoms, 648 k-points): 10 s on 4 vCPUs (AMD EPYC).", "Together these used 3.2 vCPU-minutes."]}}